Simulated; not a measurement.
{"defect": "a vacancy of O", "passivant": "H", "place": "0.5 Å into the amorphous SiO₂ from interface 2, the first interface of SiO₂ with HfO₂", "stack": "Al-doped HfO₂/SiO₂ on Si(001)", "series": ["the passivants of one O vacancy (at O267, a vacancy of O) in a stack of Al-doped HfO₂/SiO₂ on Si(001), by the passivant"], "model": "The clean cell has 290 atoms and is 10.9 × 10.9 Å in the plane. It repeats 16 Å of Si, 6 Å of amorphous SiO₂, 11 Å of amorphous HfO₂ and 5 Å of amorphous SiO₂, with no vacuum. The cell is a periodic stack of 16 Å of Si(001), at its own r²SCAN lattice in the plane, and 11 Å of amorphous HfO₂, of about 9.2 g/cm³, with 6 Å of amorphous SiO₂ between them on each side. Two Al atoms (1.7×10¹⁴ cm⁻²) lie at each interface of the SiO₂ with the HfO₂, as a dipole layer. The channel's two faces have 24 Si–O and 4 Si–H bonds, and 2 Si–Si between their own atoms. The film has just enough oxygen to close every shell. The learned potentials NEP89 and PET-MAD melted the film and cooled it over about 160 ps, with restraints that kept the faces' chosen bonds, the layers and a small dipole, and kept it from crystallising. It was chosen from several such quenches for a clean gap and a weak field in the channel, in r²SCAN. r²SCAN made and undid 24 defects in it, to let it settle, and relaxed its atoms and its period. A real interface has many local structures, and this is only one model.", "method": "Plane-wave PAW DFT in our DFT code, with waves that fade out about a cutoff of 510 eV and end at 561, the one k-point (¼, ¼, ¼) and 0.01 eV of Gaussian smearing. The meta-GGA r²SCAN and the screened hybrid HSE06 each relaxed all the atoms, at a fixed lattice. The learned potential PET-MAD, which knows no charge, relaxed 48 starts of the bare defect and 84 with the passivant, and proposed their forms. Rough neutral single points, and then the relaxed states' orbitals, suggested which charges could be stable with the Fermi level between about -1.6 and 2.7 eV on HSE06's scale below. No charge past ±4 was tried, nor past ±2 in a cell that differs from the clean one only by an O atom or an added H. r²SCAN relaxed the likeliest forms, and any that were built by rule, with the charge +2, +1 or 0 when bare and +1, 0 or −1 with the passivant. In each charge that the bare defect or the passivated one held, it also relaxed any new form among the lowest two that another learned potential found from those forms and 32 or more distortions. For the bare and the passivated defect that search had two rounds, whose starts and forms are counted together, repeats included. The second had more and other distortions, and handed up to twice as many forms to r²SCAN. HSE06 relaxed the lowest of them, and further starts. Each charge's lowest state was then solved again with a free spin and a search for lower electronic states. A charge counts only if it stays at the defect, and its periodic images are removed by this study's own solution of Komsa and Pasquarello's model for layered dielectrics. The single points are only of the charges that HSE06 holds. So small a cell can't show a shallow level. A layer's band edges are calculated apart, in the same functional on a k-mesh, and lined up by the potential at its inner atoms. They are the bulk material's, and lack a thin layer's confinement, though a monolayer's are those of the lone sheet. A crystal's have r²SCAN's shift from spin–orbit coupling, which nothing else has, and a glass's lie in the tails of its bands. No energy has vibrations or temperature.", "known_errors": "Against 10 measured activation energies of H₂'s reaction with dangling bonds and of the H's loss, with zero-point terms, HSE06 was 0.35 eV off on average (16% of their size). That missed our marks, but beat predicting no change between like cases. The others' mean misses were: HISS 0.36 eV (17%), r²SCAN 0.39 eV (18%). At the Si and Ge of a channel, its barriers counted from H₂ in the gas were on average 0.33 eV too low (21%), and its energies to free an H atom 0.48 eV too high (18%). Some of the measured barriers count from H₂ dissolved in the oxide, which could move that first error by 0.1 eV (6%) either way. Those are all in Si, SiGe, SiC or SiO₂, and no other material's, passivant's or step's energy was checked. r²SCAN's anharmonic X–H stretches were on average 2.6% from 12 measured ones, some of them on free surfaces. That failed our check, as it did no better between like cases than predicting no change. Against 10 measured levels of dangling bonds at Si and SiC under SiO₂, HSE06 was 0.58 eV off on average (28% of the gap). That failed our check, as it did no better between like cases than predicting no change. On Si its +1/0 levels were on average 0.31 eV too low (28%), and its 0/−1 levels 0.13 eV too high (12%). On SiC those of a C adatom over a second-layer C, which may not be the measured centre, were 2.01 eV too high (62%). Against 46 measured levels of main-group defects in bulk crystals, placed in the middle of such stacks' channels, HSE06 gave a value for 43, and was 0.13 eV off on average (7% of the gap). That missed our marks, but beat predicting no change between like cases. Against 24 measured levels of transition metals placed likewise, HSE06 was 0.18 eV off on average (13% of the gap). That passed our check. Against 9 measured levels in insulators, which are less surely assigned, HSE06 gave a value for 7, and was 0.54 eV off on average (8% of the insulator's calculated gap), mostly too low. That missed our marks, but beat predicting no change between like cases. Against 36 measured valence offsets at insulators, HSE06 was 0.73 eV off on average (36% of their size), mostly too low. That missed our marks, but beat predicting no change between like cases. HSE06's isotropic hyperfine couplings were a median of 22% from 9 measured ones. That missed our marks, but beat predicting no change between like cases. A 4×4 k-mesh moved r²SCAN's formation energies of seven defects by up to 0.03 eV (about 1%) in a stack on Si that is 12 Å wide, and a Si vacancy's by 0.18 eV (about 5%) in one of 11 Å. The search for forms had one round unless the method says two, and it can miss a lower one, above all in a glass. After one round, a harder search put some charge over 0.1 eV lower in r²SCAN in 18 of 70 random defects, by 0.55 eV on average (19% of those formation energies) and up to 1.3. After two, a third round did so in 8 of 50 others, by 0.47 eV on average (23% of those formation energies) and up to 1.0. A state with fewer than two unpaired electrons had our DFT code's light search for lower electronic states, and its standard one lowered none of 180 such states. In 139 defects, VASP's r²SCAN levels on the same structures differed by 0.02 eV on average (0.8% of the first layer's HSE06 gap). In 73 cases drawn at random, a wider search from another seed found a passivated form over 0.1 eV lower in r²SCAN for 21, by up to 3.44 eV (74% of its binding energy). In 69 cases, VASP's r²SCAN binding energy on the same structures differed by 0.03 eV on average (0.5%).", "notes": ["In HSE06's charge −1 the passivant has left the defect's own atoms, and bonds to Hf197 and Al198.", "The lone interstitial: In HSE06's charge +1 it brings the new bond O286–H291. In HSE06's charge −1 it brings the new bonds Si120–O167, O190–Hf273, Hf197–O267, Al198–O267 and Si236–H291. In HSE06's charge −1 the stack has rebonded well beyond the defect, and an atom over 5 Å away has moved by over 1 Å. Its energy and levels include that rearrangement.", "At a level outside the gap of Si, one of the two charges would in time give its carrier to those bands. It stays at the defect here, since this thin cell's gap is wider or its own atoms hold it.", "Bare: In HSE06 these atoms have left their sites in the clean stack, by up to 1.5 Å: in charge +2 and +1, O258. The energies and levels of such a charge include that rearrangement.", "Bare: In charge +1 the atoms ended in different forms in HSE06 and r²SCAN, so part of their difference is one of structure.", "Bare: In HSE06's charge +2 and +1 the stack has rebonded well beyond the defect, and an atom over 5 Å away has moved by over 1 Å. Its energy and levels include that rearrangement.", "Bare: The defect may have further levels in its own layer's wider gap, since a charge whose orbital lies in the bands of Si can't be kept on it here.", "With the passivant: In HSE06 these atoms have left their sites in the clean stack, by up to 1.5 Å: in charge +1, O258. The energies and levels of such a charge include that rearrangement.", "With the passivant: In HSE06's charge +1 the stack has rebonded well beyond the defect, and an atom over 5 Å away has moved by over 1 Å. Its energy and levels include that rearrangement.", "With the passivant: The defect may have further levels in its own layer's wider gap, since a charge whose orbital lies in the bands of Si can't be kept on it here."], "conventions": "Edges, levels and orbitals count from each functional's own valence edge of Si, where that layer comes nearest to the bare defect, though a lone interstitial inside that layer counts from the edge at its own place. A built-in field makes that edge vary with depth, which moves any energy that changes the charge. A binding energy is what it takes to remove the passivant, and a reaction energy is negative where passivation gives energy off. An energy at an edge or at mid-gap has the Fermi level there in Si, and each defect in its lowest held charge. Atoms keep their numbers in the clean stack, added ones follow those, and z runs across the layers. Each near atom is at its periodic image nearest the defect, so a bond may cross the cell's edge. An IAO charge is an atom's charge in our DFT code's intrinsic atomic orbitals.", "band_edges_eV": {"HSE06": {"Si": {"valence": 0.0, "conduction": 1.13}, "amorphous SiO₂": {"valence": -3.63, "conduction": 3.84}, "amorphous HfO₂": {"valence": -3.37, "conduction": 2.18}}, "HISS": {"Si": {"valence": 0.0, "conduction": 1.41}, "amorphous SiO₂": {"valence": -4.13, "conduction": 4.41}, "amorphous HfO₂": {"valence": -3.79, "conduction": 2.56}}, "TASK": {"Si": {"valence": 0.0, "conduction": 1.0}, "amorphous SiO₂": {"valence": -3.38, "conduction": 5.11}, "amorphous HfO₂": {"valence": -3.12, "conduction": 2.2}}, "r²SCAN": {"Si": {"valence": 0.0, "conduction": 0.76}, "amorphous SiO₂": {"valence": -3.08, "conduction": 3.28}, "amorphous HfO₂": {"valence": -2.79, "conduction": 1.66}}, "G₀W₀ from HSE06, in the bulk crystal, on HSE06's scale, with no like correction to the defect's levels": {"known_error": "G₀W₀'s edges aren't shown to be better than the hybrids'. It has no vertex terms or vibrations, its gap of Si is 1.41 eV, or 26% over the 1.12 measured at room temperature, and a start from r²SCAN made seven crystals' gaps 6 to 15% narrower.", "Si": {"valence": -0.55, "conduction": 0.86}}}, "binding_energy_eV": {"against a free H atom": {"with both in charge +1": {"HSE06": 4.18, "HISS": 4.25, "r²SCAN": 4.94}, "with both in charge 0": {"HSE06": 0.78, "HISS": 0.8, "r²SCAN": 0.94}, "at the valence edge": {"HSE06": 2.73, "HISS": 3.02, "r²SCAN": 2.74}, "at mid-gap": {"HSE06": 2.17, "HISS": 2.31, "r²SCAN": 2.36}, "at the conduction edge": {"HSE06": 2.52, "HISS": 2.59, "r²SCAN": 2.45}}, "against interstitial H, as found at one place 2.4 Å into the amorphous SiO₂": {"at the conduction edge, where HSE06 gives that the charge −1": {"HSE06": -0.71, "r²SCAN": -0.75}}}, "effect on the gap of Si": {"bare, it is neutral across the gap; with the passivant, it has a deep level in the gap": ["HSE06", "HISS", "TASK", "r²SCAN"]}, "lowest_held_charges_as_the_Fermi_level_rises_through_that_gap": {"bare": {"HSE06": ["0"], "HISS": ["0"], "TASK": ["0"], "r²SCAN": ["0"]}, "passivated": {"HSE06": ["+1", "−1"], "HISS": ["+1", "−1"], "TASK": ["+1", "−1"], "r²SCAN": ["+1", "−1"]}}, "charge_transition_levels_eV": {"bare": {"+1/0, which are never the lowest together in HSE06": {"r²SCAN": -2.2}}, "passivated": {"+1/−1": {"HISS": 0.92, "TASK": 0.34, "r²SCAN": 0.53}, "0/−1, which are never the lowest together in HSE06": {"HSE06": -0.61, "HISS": -0.38, "TASK": -0.92, "r²SCAN": -0.75}}}, "agreement_of_the_functionals": {"spread_of_the_binding_energy_at_mid-gap": "0.19 eV, or 9% of HSE06's binding energy", "all_give_the_reaction_with_the_elements_one_sign": false}, "bare_at_mid-gap_in_HSE06": [{"charge": "0", "net_spin_moment_mu_B": 0, "atoms": [{"atom": "Si211", "bonds_angstrom": {"O167": 1.634, "O152": 1.642, "O284": 1.681, "Si120": 2.399}, "bond_angles_degrees": [105.1, 105.6, 109.1, 110.2, 112.7, 113.9], "iao_charge": 1.35, "iao_charge_in_the_clean_stack": 1.82}, {"atom": "Si120", "bonds_angstrom": {"O254": 1.599, "O134": 1.65, "O281": 1.661, "Si211": 2.399}, "bond_angles_degrees": [103.6, 107.3, 109.6, 110.4, 111.9, 113.6], "iao_charge": 1.38, "iao_charge_in_the_clean_stack": 1.8}, {"atom": "O124", "bonds_angstrom": {"Hf151": 2.046, "Hf197": 2.165, "Hf218": 2.204}, "bond_angles_degrees": [112.3, 117.9, 120.5], "iao_charge": -0.81, "iao_charge_in_the_clean_stack": -0.84}, {"atom": "Al198", "bonds_angstrom": {"O254": 1.702, "O139": 1.768, "O140": 1.768, "O174": 1.817}, "bond_angles_degrees": [99.2, 107.8, 108.8, 110.8, 113.0, 116.3], "iao_charge": 1.24, "iao_charge_in_the_clean_stack": 1.23}, {"atom": "Hf151", "bonds_angstrom": {"O225": 2.031, "O124": 2.046, "O119": 2.088, "O285": 2.093, "O175": 2.149, "O281": 2.508}, "iao_charge": 1.62, "iao_charge_in_the_clean_stack": 1.63}, {"atom": "O247", "bonds_angstrom": {"Hf218": 1.999, "Hf204": 2.086, "Hf238": 2.164}, "bond_angles_degrees": [104.0, 106.9, 148.5], "iao_charge": -0.75, "iao_charge_in_the_clean_stack": -0.8}, {"atom": "Hf213", "bonds_angstrom": {"O193": 1.916, "O170": 1.929, "O269": 1.939, "O174": 2.003}, "bond_angles_degrees": [87.3, 97.5, 104.2, 110.8, 117.4, 127.9], "iao_charge": 1.62, "iao_charge_in_the_clean_stack": 1.64}, {"atom": "O254", "bonds_angstrom": {"Si120": 1.599, "Al198": 1.702}, "bond_angles_degrees": [163.9], "iao_charge": -0.95, "iao_charge_in_the_clean_stack": -0.91}], "distances_across_the_defect_angstrom": {"Si211–Si120": 2.4}, "new_bonds_angstrom": {"Si120–Si211": 2.4, "O139–Hf173": 2.69, "Hf151–O281": 2.51, "O152–Hf188": 2.79}, "broken_bonds_angstrom": {"O124–Al198": 2.59, "Hf151–O247": 3.25, "Hf213–O254": 3.7}, "largest_move_of_a_host_atom_angstrom": {"within 5 Å": 1.3, "beyond": 0.52}, "localised_orbitals": [{"eV": -3.2, "spin": "both", "filling": 1.0, "largest_shares": {"Si211": 0.21, "Si120": 0.19, "O281": 0.1, "O254": 0.1}}], "included_correction_for_periodic_images_eV": -0.01}], "passivated_in_HSE06": [{"charge": "+1", "net_spin_moment_mu_B": 0, "atoms": [{"atom": "H291", "bonds_angstrom": {"Si120": 1.468}, "iao_charge": -0.18}, {"atom": "Si211", "bonds_angstrom": {"O152": 1.583, "O167": 1.611, "O284": 1.651, "O210": 1.712}, "bond_angles_degrees": [98.8, 104.0, 105.5, 108.0, 113.8, 124.7], "iao_charge": 1.77, "iao_charge_in_the_clean_stack": 1.82}, {"atom": "Si120", "bonds_angstrom": {"H291": 1.468, "O134": 1.615, "O254": 1.653, "O281": 1.656}, "bond_angles_degrees": [106.5, 108.0, 108.6, 109.9, 110.5, 113.3], "iao_charge": 1.54, "iao_charge_in_the_clean_stack": 1.8}, {"atom": "O124", "bonds_angstrom": {"Hf197": 2.077, "Hf151": 2.087, "Hf218": 2.159}, "bond_angles_degrees": [102.2, 120.8, 125.0], "iao_charge": -0.78, "iao_charge_in_the_clean_stack": -0.84}, {"atom": "Al198", "bonds_angstrom": {"O140": 1.751, "O174": 1.794, "O254": 1.795, "O139": 1.798}, "bond_angles_degrees": [88.2, 100.3, 106.5, 112.5, 118.0, 130.4], "iao_charge": 1.25, "iao_charge_in_the_clean_stack": 1.23}, {"atom": "O148", "bonds_angstrom": {"Al239": 1.723, "Hf268": 1.931}, "bond_angles_degrees": [141.8], "iao_charge": -0.84, "iao_charge_in_the_clean_stack": -0.9}, {"atom": "Hf270", "bonds_angstrom": {"O156": 1.886, "O262": 1.927, "O184": 2.019, "O195": 2.103, "O222": 2.249}, "iao_charge": 1.56, "iao_charge_in_the_clean_stack": 1.56}, {"atom": "Hf151", "bonds_angstrom": {"O225": 2.044, "O119": 2.046, "O124": 2.087, "O285": 2.1, "O175": 2.135, "O281": 2.386}, "iao_charge": 1.61, "iao_charge_in_the_clean_stack": 1.63}], "distances_across_the_defect_angstrom": {"Si211–Si120": 4.24}, "new_bonds_angstrom": {"Si120–H291": 1.47, "O139–Hf173": 2.29, "Hf151–O281": 2.39, "O152–Hf188": 2.36, "Hf173–O258": 2.17, "O190–Hf200": 2.41, "O210–Si211": 1.71, "O235–Al239": 1.92, "Hf261–O262": 2.82}, "broken_bonds_angstrom": {"O124–Al198": 2.87, "O148–Hf270": 3.43, "Hf151–O247": 3.22, "Hf155–O258": 3.98, "O195–Al239": 2.47}, "largest_move_of_a_host_atom_angstrom": {"within 5 Å": 1.27, "beyond": 1.58}, "included_correction_for_periodic_images_eV": -0.05, "near_atoms_angstrom": {"H291": [0.23, -0.22, 0.25], "Si120": [1.36, 0.71, 0.28], "O134": [1.66, 1.28, -1.2], "O254": [0.94, 2.0, 1.21], "O284": [-2.04, -1.94, -0.23], "O281": [2.66, -0.07, 0.96], "Si211": [-0.72, -2.92, -0.42], "O167": [-0.07, -2.5, -1.84], "O152": [0.1, -3.14, 0.91], "Al198": [-0.32, 2.69, 2.29], "O259": [-3.21, 0.71, -1.76], "O215": [-1.76, -0.92, -3.17], "O156": [-1.07, -1.2, 3.42], "Si138": [2.13, 2.78, -1.66], "O139": [-1.32, 3.58, 1.09], "O222": [-3.36, -0.94, 1.9], "Si236": [-1.14, -2.39, -3.1], "O124": [1.47, 1.02, 3.79], "O140": [-1.3, 1.92, 3.53], "O119": [1.83, -1.9, 3.36], "Hf192": [4.17, -1.53, 0.39], "Hf197": [-0.35, 0.27, 4.44], "Hf151": [3.04, -0.26, 3.3], "O195": [-2.6, -3.37, 1.85], "O210": [-1.38, -4.49, -0.59], "O174": [0.97, 3.58, 3.15], "Hf270": [-2.65, -2.22, 3.61], "O285": [4.77, -0.9, 2.29], "O175": [4.37, 1.41, 3.24], "Hf218": [1.66, 2.84, 4.94], "O262": [-3.93, -1.1, 4.5], "O225": [3.49, -0.92, 5.18], "O184": [-2.26, -3.66, 4.97], "Al239": [-4.64, -4.56, 1.13], "O148": [-5.16, -4.41, 2.77], "Hf268": [4.56, -5.22, 4.07]}}, {"charge": "0", "net_spin_moment_mu_B": 1, "atoms": [{"atom": "H291", "bonds_angstrom": {"Si120": 1.475}, "iao_charge": -0.19}, {"atom": "Si211", "bonds_angstrom": {"O152": 1.621, "O167": 1.643, "O284": 1.669}, "bond_angles_degrees": [105.7, 111.6, 111.8], "iao_charge": 1.35, "iao_charge_in_the_clean_stack": 1.82}, {"atom": "Si120", "bonds_angstrom": {"H291": 1.475, "O281": 1.596, "O134": 1.607, "O254": 1.66}, "bond_angles_degrees": [103.3, 107.5, 108.9, 109.2, 113.2, 114.2], "iao_charge": 1.55, "iao_charge_in_the_clean_stack": 1.8}, {"atom": "Hf173", "bonds_angstrom": {"O210": 1.934, "O152": 1.945, "O193": 2.0, "O203": 2.232, "O131": 2.275, "O139": 2.493}, "iao_charge": 1.62, "iao_charge_in_the_clean_stack": 1.64}, {"atom": "O195", "bonds_angstrom": {"Si147": 1.665, "Al239": 1.787, "Hf270": 2.183}, "bond_angles_degrees": [97.5, 105.5, 123.3], "iao_charge": -0.91, "iao_charge_in_the_clean_stack": -0.9}], "distances_across_the_defect_angstrom": {"Si211–Si120": 3.37}, "new_bonds_angstrom": {"Si120–H291": 1.48, "O139–Hf173": 2.49}, "broken_bonds_angstrom": {"Hf173–O195": 3.07}, "largest_move_of_a_host_atom_angstrom": {"within 5 Å": 0.51, "beyond": 0.51}, "hirshfeld_spins": {"Si211": 0.58}, "hyperfine_couplings_MHz": [{"atom": "Si211", "isotope": "Si-29", "isotropic": -1212.8, "principal_values": [-1325.9, -1156.7, -1155.9]}, {"atom": "Si120", "isotope": "Si-29", "isotropic": -113.9, "principal_values": [-128.3, -106.9, -106.6]}, {"atom": "O152", "isotope": "O-17", "isotropic": -95.7, "principal_values": [-116.7, -85.9, -84.5]}, {"atom": "O284", "isotope": "O-17", "isotropic": -67.5, "principal_values": [-84.5, -59.3, -58.6]}], "localised_orbitals": [{"eV": -0.71, "spin": "up", "filling": 1.0, "share_on_the_near_atoms": 0.91, "largest_shares": {"Si211": 0.47, "H291": 0.14, "O152": 0.09}}, {"eV": 2.25, "spin": "down", "filling": 0.0, "share_on_the_near_atoms": 0.63, "largest_shares": {"Si211": 0.29, "H291": 0.1, "O152": 0.05}}], "included_correction_for_periodic_images_eV": 0.0}, {"charge": "−1", "net_spin_moment_mu_B": 0, "atoms": [{"atom": "H291", "bonds_angstrom": {"Al198": 1.804, "Hf197": 2.053}, "bond_angles_degrees": [95.0], "iao_charge": -0.3}, {"atom": "Si211", "bonds_angstrom": {"O167": 1.65, "O152": 1.655, "O284": 1.681, "Si120": 2.492}, "bond_angles_degrees": [102.0, 102.5, 104.9, 106.0, 115.4, 124.4], "iao_charge": 1.33, "iao_charge_in_the_clean_stack": 1.82}, {"atom": "Si120", "bonds_angstrom": {"O281": 1.625, "O254": 1.646, "O134": 1.647, "Si211": 2.492}, "bond_angles_degrees": [100.4, 102.5, 104.5, 111.2, 113.9, 124.7], "iao_charge": 1.39, "iao_charge_in_the_clean_stack": 1.8}, {"atom": "Hf126", "bonds_angstrom": {"O231": 1.937, "O252": 1.973, "O184": 2.04, "O208": 2.114, "O190": 2.128}, "iao_charge": 1.59, "iao_charge_in_the_clean_stack": 1.6}, {"atom": "O246", "bonds_angstrom": {"Hf224": 1.966, "Hf268": 1.975}, "bond_angles_degrees": [125.8], "iao_charge": -0.75, "iao_charge_in_the_clean_stack": -0.78}, {"atom": "Hf151", "bonds_angstrom": {"O225": 1.988, "O124": 2.073, "O119": 2.076, "O285": 2.086, "O175": 2.136}, "iao_charge": 1.62, "iao_charge_in_the_clean_stack": 1.63}, {"atom": "O247", "bonds_angstrom": {"Hf218": 2.047, "Hf204": 2.082, "Hf238": 2.129}, "bond_angles_degrees": [103.9, 106.8, 149.4], "iao_charge": -0.77, "iao_charge_in_the_clean_stack": -0.8}], "distances_across_the_defect_angstrom": {"Si211–Si120": 2.49}, "new_bonds_angstrom": {"Si120–Si211": 2.49, "O190–Hf273": 2.47, "Hf197–H291": 2.05, "Al198–H291": 1.8}, "broken_bonds_angstrom": {"Hf126–O246": 3.21, "Hf151–O247": 3.09}, "largest_move_of_a_host_atom_angstrom": {"within 5 Å": 0.34, "beyond": 0.46}, "localised_orbitals": [{"eV": -3.3, "spin": "both", "filling": 1.0, "share_on_the_near_atoms": 0.76, "largest_shares": {"Si211": 0.13, "O281": 0.11, "Si120": 0.1, "H291": 0.09}}, {"eV": -2.6, "spin": "both", "filling": 1.0, "share_on_the_near_atoms": 0.81, "largest_shares": {"H291": 0.31, "O140": 0.1, "Si211": 0.08, "Si120": 0.07}}], "included_correction_for_periodic_images_eV": -0.19}], "hydrogen's_vibrations_in_r²SCAN": {"charge": "+1", "stretches_with_only_that_bond's_atoms_moving_per_cm": [{"bond": "Si120–H291", "length_angstrom": 1.468, "with_H": {"harmonic": 2299, "anharmonic_fundamental": 2236}, "with_D": {"harmonic": 1654, "anharmonic_fundamental": 1621}}], "harmonic_modes_of_its_H_with_all_other_atoms_held_per_cm": [801, 832, 2263], "their_zero_point_energy_eV": {"H": 0.242, "D": 0.171}}, "higher_forms_with_the_passivant": {"charge +1": {"r²SCAN": [{"eV_higher": 0.59, "net_spin_moment_mu_B": 0, "new_bonds_angstrom": {"Si120–Si211": 2.4, "O124–Hf218": 2.14, "O139–Hf173": 2.62, "O152–Hf188": 2.61, "O154–Hf197": 2.6, "O156–H291": 0.98}, "broken_bonds_angstrom": {"O124–Al198": 2.77, "Hf155–O258": 3.3, "Hf213–O254": 3.83}}, {"eV_higher": 0.75, "net_spin_moment_mu_B": 0, "new_bonds_angstrom": {"Si120–H291": 1.47, "O139–Hf173": 2.32, "O152–Hf188": 2.64, "O210–Si211": 1.73}, "broken_bonds_angstrom": {"Hf173–O195": 2.86}}, {"eV_higher": 0.88, "net_spin_moment_mu_B": 0, "new_bonds_angstrom": {"Si120–H291": 1.57, "O124–Hf218": 2.11, "O139–Hf173": 2.31, "O152–Hf188": 2.26, "O154–Hf197": 2.32, "Hf173–O258": 2.24, "O177–Hf192": 2.63, "O190–Hf200": 2.36, "Si211–H291": 1.65, "O235–Al239": 1.93, "Hf261–O262": 2.41}, "broken_bonds_angstrom": {"O124–Al198": 2.92, "O148–Hf270": 3.14, "Hf155–O258": 3.96, "O195–Al239": 2.5, "Hf213–O254": 3.6}}, {"eV_higher": 1.02, "net_spin_moment_mu_B": 0, "new_bonds_angstrom": {"Si120–O170": 1.79, "O124–Hf218": 2.39, "Hf151–O247": 2.38, "Si211–H291": 1.47}, "broken_bonds_angstrom": {"Hf151–O281": 3.46}}, {"eV_higher": 1.05, "net_spin_moment_mu_B": 0, "new_bonds_angstrom": {"Si120–O170": 1.81, "O124–Hf218": 2.11, "O139–Hf173": 2.33, "O152–Hf188": 2.27, "O154–Hf197": 2.32, "Hf173–O258": 2.33, "O177–Hf192": 2.52, "O190–Hf200": 2.39, "Si211–H291": 1.47, "O235–Al239": 1.93, "Hf261–O262": 2.39}, "broken_bonds_angstrom": {"O124–Al198": 2.95, "O148–Hf270": 3.27, "Hf155–O258": 3.96, "O195–Al239": 2.49, "Hf213–O254": 3.28}}, {"eV_higher": 1.16, "net_spin_moment_mu_B": 0, "new_bonds_angstrom": {"Si120–H291": 1.47, "O139–Hf173": 2.35, "Hf151–O247": 2.41, "Si211–O253": 1.79}, "broken_bonds_angstrom": {"Hf151–O281": 3.38, "Hf173–O195": 3.16}}, {"eV_higher": 1.2, "net_spin_moment_mu_B": 0, "new_bonds_angstrom": {"Si120–Si211": 2.39, "O124–Hf218": 2.18, "Hf151–O247": 2.5, "O154–Hf197": 2.61, "O281–H291": 0.98}, "broken_bonds_angstrom": {"O124–Al198": 2.62, "Hf151–O281": 3.5, "Hf155–O258": 3.13, "Hf213–O254": 3.72}}, {"eV_higher": 1.38, "net_spin_moment_mu_B": 0, "new_bonds_angstrom": {"Si120–Si211": 2.38, "O124–Hf218": 2.53, "Hf151–O247": 2.43, "O254–H291": 0.98}, "broken_bonds_angstrom": {"Hf151–O281": 3.14, "Hf213–O254": 3.67}}]}, "charge 0": {"r²SCAN": [{"eV_higher": 0.24, "net_spin_moment_mu_B": 1, "new_bonds_angstrom": {"Hf151–O247": 2.42, "Si211–H291": 1.46}, "broken_bonds_angstrom": {"Hf151–O281": 3.28}}, {"eV_higher": 0.29, "net_spin_moment_mu_B": 1, "new_bonds_angstrom": {"Si120–Si211": 2.4, "O124–Hf218": 2.26, "O139–Hf173": 2.31, "O152–H291": 1.01}, "broken_bonds_angstrom": {"O124–Al198": 2.54, "Hf213–O254": 3.68}}, {"eV_higher": 0.68, "net_spin_moment_mu_B": 1, "new_bonds_angstrom": {"Si120–H291": 1.48, "O124–Hf218": 2.48, "O152–Hf188": 2.4}}]}, "charge −1": {"r²SCAN": [{"eV_higher": 0.8, "net_spin_moment_mu_B": 0, "new_bonds_angstrom": {"Si120–H291": 1.47, "O124–Hf218": 2.18, "O139–Hf173": 2.3, "O152–Hf188": 2.32, "O154–Hf197": 2.27, "Hf173–O258": 2.11, "O177–Hf192": 2.68, "O180–Hf229": 2.57, "O210–Si211": 1.72, "O235–Al239": 1.9, "Hf261–O262": 2.5}, "broken_bonds_angstrom": {"O124–Al198": 2.89, "O148–Hf270": 3.47, "Hf155–O258": 3.92, "O195–Al239": 2.58}}, {"eV_higher": 1.18, "net_spin_moment_mu_B": 0, "new_bonds_angstrom": {"Si120–H291": 1.47, "O139–Hf173": 2.46, "O150–Al166": 2.08, "O190–Hf273": 2.36, "O210–Si211": 1.7}, "broken_bonds_angstrom": {"Hf126–O246": 3.26}}, {"eV_higher": 1.45, "net_spin_moment_mu_B": 0, "new_bonds_angstrom": {"O124–Hf218": 2.31, "O139–Hf173": 2.65, "Si211–H291": 1.46}}, {"eV_higher": 1.74, "net_spin_moment_mu_B": 0, "new_bonds_angstrom": {"Si120–H291": 1.46, "Hf151–O247": 2.43}, "broken_bonds_angstrom": {"Hf151–O281": 3.47}}]}}, "run_times": ["r²SCAN relaxation in our DFT code (290 atoms): 184 s on 16 vCPUs (AMD EPYC).", "search of the defect's forms with the learned potential PET-MAD, 7 runs (289 to 291 atoms): 391 to 966 s each on 16 vCPUs (AMD EPYC, Intel Xeon).", "r²SCAN single point with a search for lower states in our DFT code (290 atoms): 177 s on 32 vCPUs (AMD EPYC).", "r²SCAN rough single points on the proposed forms in our DFT code, 19 runs (289 to 291 atoms): 73 to 560 s each on 16 vCPUs (AMD EPYC 9755, Intel Xeon 6975P-C, Intel Xeon Platinum 8259CL, Intel Xeon Platinum 8375C).", "r²SCAN relaxation in our DFT code, 69 runs (289 to 291 atoms): 15 to 54 s each on one H100.", "relaxations with a learned potential, and not DFT, 20 runs (289 to 291 atoms): 6 to 27 s each on one shared H100.", "r²SCAN single point with a search for lower states in our DFT code, 8 runs (289 to 291 atoms): 19 to 27 s each on one H100.", "HSE06 relaxation in our DFT code (290 atoms): 755 s on 32 vCPUs (AMD EPYC).", "HSE06 single point with a search for lower states in our DFT code (290 atoms): 77 s on one H200.", "HSE06 relaxation in our DFT code, 9 runs (289 to 291 atoms): 34 to 76 s each on one H100.", "HSE06 single point with a search for lower states in our DFT code, 9 runs (289 to 291 atoms): 65 to 91 s each on one H100.", "HISS single point with a search for lower states in our DFT code, 6 runs (289 to 290 atoms): 79 to 96 s each on one H100.", "HISS single point with a search for lower states in our DFT code (290 atoms): 97 s on one H200.", "TASK single point with a search for lower states in our DFT code, 6 runs (289 to 290 atoms): 20 to 22 s each on one H100.", "TASK single point with a search for lower states in our DFT code (290 atoms): 187 s on 32 vCPUs (AMD EPYC).", "r²SCAN displacements of hydrogen in our DFT code (290 atoms): 1,219 s on 16 vCPUs (AMD EPYC 9755)."]}